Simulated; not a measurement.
{"formula": "MgZnO2", "space_group": "R-3m", "property": "relaxed structure and formation energy", "method": {"name": "r²SCAN", "program": "dft", "known_error": "On oxides and halides in our tests, it missed measured formation enthalpies by 0.07 eV per atom and volumes by 1% on average. Its competing phases and elements may have used any of our builds. Put on one zero, their energies agreed within 0.13 meV per atom in nine of ten, but about one magnetic run in fifty ended in another state."}, "notes": ["A learned potential took the relaxation's first steps, and DFT finished it. No distortion of lower symmetry was looked for, except any that an order of spins or orbitals brings, so the crystal may be unstable against one.", "The hull is built from a list of measured and predicted phases of these elements, in the same method. Most of those were relaxed by a learned potential and then loosely by DFT, which in a few left the potential's cell as it was.", "The formation energy is relative to hcp Mg, hcp Zn and O₂ molecules.", "The gap of an oxide of Zn, Cd, In or tetravalent Sn in r²SCAN is often half the real one."], "structure": {"cell": {"a": 3.152, "c": 16.797}, "sites": [["Mg", "3a", 0, 0, 0], ["Zn", "3b", 0, 0, 0.5], ["O", "6c", 0, 0, 0.3962]], "relaxed_in": "r²SCAN", "before_relaxation": {"source": "a calculated one from the Alexandria database", "space_group": "R-3m", "cell": {"a": 3.137, "c": 16.927}, "sites": [["Mg", "3a", 0, 0, 0], ["Zn", "3b", 0, 0, 0.5], ["O", "6c", 0, 0, 0.3959]]}}, "values": {"formation_energy_eV_per_atom": -2.039, "energy_above_hull_meV_per_atom": 266, "cohesive_energy_eV_per_atom": 4.25, "band_gap_eV": 2.47, "gap_is_direct": false, "least_direct_gap_eV": 2.96, "density_g_per_cm3": 4.19, "volume_Å3_per_atom": 12.05, "magnetic_order": "none", "dimensions_of_bonding": 3, "is_polar": false, "nearest_neighbours_Å": {"Zn–O": 1.74, "Mg–O": 2.1}, "neighbours": {"Mg": "6 O at 2.10 Å [MgO₆ octahedron, angles 83 to 97°]", "Zn": "2 O at 1.74 Å (180° apart)", "O": "1 Zn at 1.74 Å and 3 Mg at 2.10 Å"}, "shortest_distances_of_other_pairs_Å": {"Mg–Mg": 3.15, "Zn–Zn": 3.15, "Mg–Zn": 3.34}, "lowest_mixture_of_other_formulas": [{"formula": "MgO", "space_group": "Fm-3m", "share_of_atoms": 0.5, "formation_energy_eV_per_atom": -2.973, "structure_is_from": "the Materials Project"}, {"formula": "ZnO", "space_group": "P6_3mc", "share_of_atoms": 0.5, "formation_energy_eV_per_atom": -1.636, "structure_is_from": "the Materials Project"}], "energy_above_that_mixture_meV_per_atom": 266}, "measured": ["Measured on MgZnO2 (alloy, P63mc): band gap 4.5 eV (film)."], "notes_on_the_results": {"notes": ["Through its 6 O, Mg shares edges with 6 Mg. That count leaves out Zn.", "Another structure of this formula, one from the Materials Project in space group R-3m too but 21% smaller in volume, lies 216 meV per atom below the crystal. That structure has a formation energy of −2.254 eV per atom and 9.5 Å³ per atom, and is listed with 4 atoms in its primitive cell. On its own mesh of k-points, that structure's gap is 3.4 eV in r²SCAN.", "No moments survive from a start with parallel spins.", "The band gap is indirect, from the zone-boundary point k = (0, 0, 1.5) to Γ. The least direct gap lies at a point near k = (0, 0.01, 0.15). Here k is in the reciprocal axes of the conventional cell."]}, "run_times": {"relaxation_and_ground_state": ["The learned potential PET-MAD, first guess at the structure, which DFT may not use (4 atoms): 12 s on 4 vCPUs (AMD EPYC).", "r²SCAN single point, 2 runs (4 atoms): 6 s (196 k-points, spin-polarised) and 6 s (864 k-points) on 4 vCPUs (AMD EPYC).", "r²SCAN relaxation (4 atoms, 196 k-points, 5 steps): 7 s on 4 vCPUs (AMD EPYC).", "r²SCAN single point with band energies, 4 runs (4 atoms, 196 k-points): from 4 s (bands at 12 k-points) to 7 s (bands at 150 k-points) on 4 vCPUs (AMD EPYC), summing to 21 s.", "Together these used 3.5 vCPU-minutes."]}}